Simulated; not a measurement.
{"formula": "La6Mg23Se", "space_group": "Fm-3m", "property": "optical response and colour of a metal", "method": {"name": "r²SCAN", "program": "dft", "known_error": "In our tests on 21 metals, its reflectance near 633 nm missed the measured one by 4 percentage points in the median, but by 19 to 28 in copper, TiN and AuAl₂, and in an earlier test by 38 in VN."}, "notes": ["The spectrum is that of independent particles, without local fields or spin–orbit coupling. The free electrons' damping isn't calculated, but taken as 0.1 eV. The transitions between bands are smeared by 0.1 eV, and their lifetimes, which would smooth peaks and dips, are left out.", "A reflectance is a flat surface's at normal incidence, and the colour is that of its mirror reflection in daylight. They and ε are means over polarisations. The film is free-standing and has that mean ε, and the sunlight is AM1.5G. The sphere is far smaller than the wavelength, and a value for a range is a mean over photon energy.", "r²SCAN misplaces the f levels of La, so the transitions from or to them are unreliable.", "The lowest plasmon is taken as the first energy at which ε₁ rises through zero with an ε₂ under 2, or under 5 if that zero is sharp. The strongest peak of energy loss can lie far higher. Over 8 eV ε₁ often grazes zero, so the plasmon can be many eV wide, and another zero could have counted. Its energy hasn't been tested against measurement."], "values": {"unscreened_plasma_energy_of_free_electrons_eV": 1.94, "lowest_plasmon_eV": 10.8, "interband_onset_eV": null, "reflectance_percent": {"450 nm": 61, "550 nm": 69, "633 nm": 70, "650 nm": 70}, "permittivity_at_633_nm": {"ε1": -14, "ε2": 19}, "interband_ε2": {"0.5 eV": 59, "0.75 eV": 72, "1 eV": 55, "1.25 eV": 40, "1.5 eV": 35, "2 eV": 18, "3 eV": 9.6, "5 eV": 3.1}, "plasmonic_quality_−ε1/ε2_at_633_nm": 0.75, "colour_CIELAB": {"L*": 86, "a*": 0, "b*": 7, "C*": 7}, "sunlight_absorbed_by_an_opaque_piece_percent": 33, "daylight_through_a_10_nm_film_percent": 27, "absorption_of_a_small_sphere_in_water_um2_per_um3": {"400 to 700 nm": 19, "700 to 1350 nm": 3.7}, "mean_interband_ε2_from_800_to_2500_nm": 52}, "structure": {"cell": {"a": 14.634}, "sites": [["La", "24e", 0.2919, 0, 0], ["Mg", "4a", 0, 0, 0], ["Mg", "24d", 0, 0.25, 0.25], ["Mg", "32f", 0.1227, 0.1227, 0.1227], ["Mg", "32f", 0.3274, 0.3274, 0.3274], ["Se", "4b", 0.5, 0.5, 0.5]], "relaxed_in": "r²SCAN", "starting_structure": "a guess, made by putting other elements into another crystal's structure, and relaxing or resizing it with learned potentials"}, "ground_state": {"method": "r²SCAN", "program": "dft", "energy_above_hull_meV_per_atom": 0, "magnetic_order": "none"}, "notes_on_the_results": {"notes": ["The mean ε₁ first rises through zero at 0.41 eV, but with an ε₂ of 67 that is too damped to count as a plasmon. The lowest zero that is sharp, or has little loss, is the plasmon at 10.80 eV.", "The mean ε₂ of the transitions between bands is already over 1 at 0.3 eV, the lowest energy that is looked at, so no onset is given. A clear window, in which it stays under 1 just above the plasmon, is looked for only where the plasmon lies under 5 eV.", "The absorption of a small sphere of it in water has no strong, clear peak between 0.5 and 5 eV, but rises to 167 μm² per μm³ by 5 eV. The sphere's plasmon needs ε₁ near −3.5 and a small ε₂."]}, "run_times": {"this_property": ["r²SCAN single point with independent-particle optics (30 atoms, 5×5×5 k-mesh, 444 bands, k·p interpolation between the k-points): 77 s on 16 vCPUs (Intel Xeon)."]}}